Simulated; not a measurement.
{"formula": "Cs3Ag2InF9", "space_group": "P-3m1", "property": "electric field gradients and quadrupole couplings", "method": {"name": "r²SCAN", "program": "dft", "known_error": "In our tests on 74 crystals, none a known magnet or with a U, 83 quadrupole couplings lay typically 10% from the measured ones, but small ones can be far off, and in four salts with nearly degenerate d orbitals Fe's Mössbauer splittings were mostly 1.6 to 3 times too large."}, "notes": ["The gradients are for atoms at rest. Vzz is the tensor's principal value of largest size. A coupling is the size of eQVzz/h, for the isotope's tabulated quadrupole moment Q (Stone, IAEA, INDC(NDS)-0833, 2021). A site's number counts its element's sites in the structure's order.", "Spin–orbit coupling is left out, which can move the gradients at and beside In. In our tests it moved some heavy elements' by next to nothing, and Bi's in Bi₂Se₃ by over half.", "The gradients are those of the magnetic state, whose order, uneven filling of the orbitals or slight distortion can give a site a gradient or an asymmetry that the structure's symmetry forbids. Where it makes a site's atoms differ, the largest is given. An NQR line leaves out the hyperfine field of that order, which would split it.", "The remaining notes are on the crystal's structure and ground state.", "Without a U, r²SCAN can turn an insulating oxide or halide with moments into a metal.", "r²SCAN can give a metal moments that are too large, or that the real one lacks, and can choose the wrong order."], "caution": "Some of these results are doubtful; see the notes after them.", "structure": {"cell": {"a": 6.334, "c": 7.808}, "sites": [["Cs", "1a", 0, 0, 0], ["Cs", "2d", "1/3", "2/3", 0.3177], ["Ag", "2d", "1/3", "2/3", 0.8331], ["In", "1b", 0, 0, 0.5], ["F", "3e", 0.5, 0, 0], ["F", "6i", 0.156, 0.844, 0.6532]], "relaxed_in": "r²SCAN", "starting_structure": "a calculated one from the Alexandria database"}, "values": {"sites": {"Cs1": {"Vzz_1e21_V_per_m2": 2.71, "asymmetry": 0.0, "isotope": "133Cs", "quadrupole_coupling_size_MHz": 0.225, "highest_NQR_line_MHz": 0.048}, "Cs2": {"Vzz_1e21_V_per_m2": -1.29, "asymmetry": 0.0, "isotope": "133Cs", "quadrupole_coupling_size_MHz": 0.107, "highest_NQR_line_MHz": 0.023}, "Ag": {"Vzz_1e21_V_per_m2": -0.13, "asymmetry": 0.0}, "In": {"Vzz_1e21_V_per_m2": 0.45, "asymmetry": 0.0, "Vzz_axis": "along c", "isotope": "115In", "quadrupole_coupling_size_MHz": 8.38, "highest_NQR_line_MHz": 1.4}, "F1": {"Vzz_1e21_V_per_m2": 12.7, "asymmetry": 0.01}, "F2": {"Vzz_1e21_V_per_m2": 10.2, "asymmetry": 0.01}}}, "ground_state": {"method": "r²SCAN", "program": "dft", "energy_above_hull_meV_per_atom": 14, "magnetic_order": "ferromagnetic", "kind_of_order_is_decided_in_this_method": false}, "notes_on_the_results": {"notes": ["By Löwdin's projections, In's p orbital along the axis of Vzz holds 0.34 electrons, and the two across it 0.34 each on average. These counts move charge from anions to cations, so they compare only between sites with like neighbours, and to about 0.03 electron. In our tests an imbalance of under 0.2 electron followed the gradient poorly.", "At Cs1, Cs2, Ag, F1 and F2, a coarser mesh of k-points may change the gradient by up to a quarter, or by 0.04 × 10²¹ V/m² where it is small.", "The remaining notes are on the crystal's structure and ground state.", "The magnetic order is undecided, since the lowest states are too close to rank with confidence.", "The Ag ions lie on a symmetry axis and, by a rough count from the net moment, may have their d level partly filled, and no run started from a Jahn–Teller distortion that alternates from ion to ion. So r²SCAN could have missed a gap that needs such a distortion, or an order of the orbitals or charges.", "The ground state's Fermi level lies about 0.2 eV below a gap of about 2.5 eV, with 1 hole between them for every 15 atoms."]}, "run_times": {"this_property": ["r²SCAN single point with electric field gradients, 2 runs (15 atoms, spin-polarised): 34 s (448 k-points) and 52 s (800 k-points) on 16 vCPUs (Intel Xeon).", "r²SCAN single point (15 atoms, 486 k-points, spin-polarised): 43 s on 16 vCPUs (Intel Xeon).", "Together these used 34 vCPU-minutes."]}}